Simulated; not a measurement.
{"formula": "Ba2ZrWO6", "space_group": "I4/mmm", "property": "magnetic ordering temperature, exchange couplings and magnons", "method": {"name": "r²SCAN linear response, with a classical Monte Carlo", "program": "The DFT code and UppASD 6.0.2", "known_error": "On insulators it came within a fifth of the measured ordering temperature for 10 of 16 in our first test, but within a quarter for only 3 of 11 in a second, where it gave 0.5 to 5 times the measured one."}, "notes": ["The spins are turned slightly, with all the electrons free to relax, and the energy is mapped on E = −Σ J e·e over pairs of unit vectors, so a positive J favours parallel spins.", "The response is on a k-mesh of 360 points, with 212 empty bands and a smearing of 0.1 eV.", "The response leaves out the U with which the crystal was relaxed.", "The Curie–Weiss temperature is much rougher than an ordering temperature, and can have the wrong sign where couplings compete.", "The values leave out spin–orbit coupling.", "The remaining notes are on the crystal's structure and ground state.", "The gap in r²SCAN+U may be too narrow, but a U on Mo or W can also open a gap in a crystal that is really a metal.", "The magnetic orders were compared without spin–orbit coupling, which is strong on W, and can change which is lowest.", "r²SCAN+U can choose the wrong magnetic order, or give one to a crystal that really has none."], "caution": "Some of these results are doubtful; see the notes after them.", "structure": {"cell": {"a": 5.829, "c": 8.402}, "sites": [["Ba", "4d", 0, 0.5, 0.25], ["Zr", "2a", 0, 0, 0], ["W", "2b", 0, 0, 0.5], ["O", "4e", 0, 0, 0.249], ["O", "8h", 0.2551, 0.2551, 0]], "relaxed_in": "r²SCAN+U (U = 3 eV on W)", "starting_structure": "a calculated one from the Alexandria database"}, "values": {"neel_temperature_K": null}, "ground_state": {"method": "r²SCAN+U", "program": "dft", "energy_above_hull_meV_per_atom": 32, "magnetic_order": "antiferromagnetic"}, "notes_on_the_results": {"notes": ["Since this calculation closes the gap, none of the figures below is given as a value.", "In this calculation it is a metal, although the ground state has a gap, so what follows are a metal's couplings and may be far from the insulator's. Its spins are W 1.67 μB, with what they induce around them.", "The chief couplings in meV, each with the first atom's number of such neighbours and how their spins lie: W–W +9.2 (4 at 5.83 Å, parallel), −11.3 (8 at 5.89 Å, opposed), −2.1 (4 at 8.24 Å, parallel), −5.5 (2 at 8.40 Å, parallel).", "All of one atom's couplings add up to: W +108 meV. In such a sum each counts as positive where it favours this order. The model fades them out between 7 and 14 Å, and each sum is of the faded ones, though the chief couplings are given whole. In the model, parallel spins lie 89 meV per spin above this order, with the structure held.", "In the model this order is stable against every small turn, so no spiral, canting or other order lies lower.", "In a classical Monte Carlo (UppASD) it orders at 307 K, against 416 K in mean field. The Curie–Weiss temperature is −270 K.", "Magnons, by UppASD's linear spin-wave theory without anisotropy: their band is 190 meV wide, and long waves travel at 54 km/s. The higher magnons would be broadened by the electrons' spin flips.", "The remaining notes are on the crystal's structure and ground state.", "The lowest calculated mixture of competing phases rests on the fitted energy of W, with which that metal's compounds are usually off by 0.1 eV for each of its atoms, and seldom by over 0.3. Alloys and other metal-rich compounds of W are left out in r²SCAN+U, and one of them might lower the mixture."]}, "run_times": {"this_property": ["r²SCAN single point (20 atoms, 60 k-points, spin-polarised, light settings): 41 s on 16 vCPUs (AMD EPYC).", "r²SCAN single point with exchange couplings (20 atoms, 360 k-points, spin-polarised): 32 min on 32 vCPUs (AMD EPYC).", "UppASD, classical Heisenberg Monte Carlo temperature scan with the model's ground state and spin waves (2 spins and 78 couplings per cell, supercells of some thousands of spins): 31 s on 16 vCPUs (AMD EPYC).", "Together these used 18 vCPU-hours."]}}